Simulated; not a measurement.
{"formula": "PbFeGe3O7(OH)2·H2O", "space_group": "P2_1/m", "property": "a calculation that gave no result", "of": {"calculation": "magnetocrystalline anisotropy", "settings": {"functional": "r2SCAN", "self-consistent": false}}, "method": {"name": "magnetocrystalline anisotropy, for the crystal as relaxed in r²SCAN+U (U = 2.5 eV on Fe)", "program": "dft"}, "notes": ["The remaining notes are on the crystal's structure and ground state.", "In our tests on oxides, the gap in r²SCAN with a U missed measured ones by 0.5 eV on average, and was about as often too wide as too narrow.", "With spin–orbit coupling a gap in r²SCAN+U is usually too narrow, so it needn't be nearer the real one than the gap without.", "r²SCAN+U can choose the wrong magnetic order, or give one to a crystal that really has none."], "caution": "The crystal's structure or ground state is in some doubt; see the notes after the results.", "structure": {"cell": {"a": 5.414, "b": 13.59, "c": 5.91, "beta": 111.95}, "sites": [["Pb", "2e", 0.3234, 0.25, 0.149], ["Fe", "2a", 0, 0, 0], ["Ge", "2d", 0.5, 0, 0.5], ["Ge", "4f", 0.0023, 0.629, 0.4639], ["O", "2e", 0.0735, 0.25, 0.4739], ["O", "2e", 0.6834, 0.25, 0.9559], ["O", "4f", 0.1387, 0.1129, 0.8514], ["O", "4f", 0.1596, 0.0616, 0.3749], ["O", "4f", 0.3469, 0.6111, 0.5999], ["O", "4f", 0.3965, 0.5565, 0.1893], ["H", "4f", 0.3457, 0.6906, 0.1447], ["H", "4f", 0.4552, 0.0601, 0.867]], "relaxed_in": "r²SCAN+U (U = 2.5 eV on Fe)", "starting_structure": "a measured one from the Crystallography Open Database"}, "ground_state": {"method": "r²SCAN+U", "program": "dft", "energy_above_hull_meV_per_atom": 0, "magnetic_order": "antiferromagnetic"}, "notes_on_the_results": {"notes": ["The anisotropy is not settled, since the spins' response to spin–orbit coupling comes out unstable. An unstable response may be the method's fault, or the calculated collinear order may be no minimum.", "The remaining notes are on the crystal's structure and ground state.", "The ground state's band edges weren't searched for again with spin–orbit coupling, so its gap with that may be too wide."]}, "run_times": {"this_calculation": ["r²SCAN single point with force-theorem magnetic anisotropy, stopped by an error, 3 runs (76 atoms, 12 k-points, spin-polarised): 4.3 to 11 min each on 16 vCPUs (AMD EPYC), summing to 20 min."]}}